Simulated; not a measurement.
{"material": "amorphous SiO₂/largely crystalline HfO₂ with an oxide layer of 75% Gd and 25% Ba", "family": "dipole layers between amorphous silica and largely crystalline hafnia", "design": {"dopant": "Ba", "codopant": "Gd", "share": 75}, "added_cations_1e14_per_cm2": {"Ba": 1.81, "Gd": 5.44}, "method": "Learned potentials made this structure. NEP89 quenched the two films, and PET-MAD relaxed them, and then, with every mass set to 25 u, melted the middle of the stack at 5000 K, held it at 3200 K for 4.5 ps, cooled it to 1400 K in 9 ps and then to 100 K, and relaxed it. r²SCAN in VASP at 420 eV (PAW, Γ point, dipole correction) then relaxed it for up to 12 steps, towards 0.12 eV/Å. Atoms tagged 0 stayed where the potentials put them, and those tagged 2 moved as one body. A threshold shift is the vacuum step of a blank, which is the same stack with a layer of HfO₂, less this stack's. The learned potential is poor for open 4f shells, so it melted Y in place of Gd, and only the DFT relaxation tells the two apart. There Gd is trivalent, with its 4f electrons held in the core, so their levels are left out of the gap. Our DFT code has no PAW file of Eu, Gd or Yb with 4f in the core, so VASP calculated these cells. The undoped ones are our DFT code's.", "check_against_measurements": "This method missed its check: for six elements, differences between mean shifts were 0.32 V off, where 0.25 was allowed and predicting no change gives 0.44. That supports a large change's direction, and not its size. The other quantities are unchecked. No measured shift was compared for Ba. Measured with Gd alone, in other stacks: about −0.35 V from a cap of unknown dose, though +0.11 V without the gate's silicon overlayer (Caraveo-Frescas et al., Applied Physics Letters, 2012).", "limits": "There is no silicon channel, gate metal or fixed charge, and the layer was put at the interface by hand. The potentials have no explicit long-range electrostatics. PET-MAD's energies favour large dipoles more than r²SCAN's do, so it probably exaggerates differences between layers. The slab's free faces can set its gap. The melt's height is fixed by an assumed volume for each oxide, which the added thickness mostly repeats.", "note": "This is one small glass. Its step scatters from glass to glass by 0.6 to 1.2 V, depending on the layer, so only the mean of many is a prediction. A state's shares are of its weight inside VASP's PAW spheres, and another division would give other shares.", "zero_of_the_shifts": "The blank only adds HfO₂ to HfO₂, which should shift nothing, yet its vacuum step lies 0.26 ± 0.05 V from that of the stack with no layer, for an unknown cause. So the zero of these shifts is unsure by about that much, and those from the blank were mostly more negative than the measured ones.", "threshold_shift_of_all_cells_V": {"mean": -0.857, "standard_error": 0.074, "cells": 128, "mean_from_the_stack_with_no_layer": -0.592}, "r2SCAN": {"vacuum_step_hafnia_less_silica_eV": -0.849, "slab_gap_eV": 3.658, "highest_filled_state_shares": {"O": 0.92, "Si": 0.0, "Hf": 0.07, "Ba": 0.0, "Gd": 0.0}, "lowest_empty_state_shares": {"O": 0.14, "Si": 0.01, "Hf": 0.82, "Ba": 0.0, "Gd": 0.03}, "threshold_shift_V": -0.296, "largest_force_left_eV_per_angstrom": 0.096, "dopants": {"Ba": {"effective_coordination_number": 5.67, "oxygen_bond_angstrom": 2.7, "share_of_its_oxygens_on_Si": 0.69, "share_of_its_oxygens_on_Hf": 0.38}, "Gd": {"effective_coordination_number": 4.97, "oxygen_bond_angstrom": 2.284, "share_of_its_oxygens_on_Si": 0.83, "share_of_its_oxygens_on_Hf": 0.22}}, "Si_O_Si_bridges": 36, "oxygens_on_one_Si": 24, "O_O_bonds": 0}, "structure_from_the_learned_potentials": {"cell_angstrom": [10.5, 10.5, 29.0], "elements": "O O O O O O O O O Si O O Si Si O Si Si Si O O O O O O O Si O O O O O Si O O O O O O O O O O Si Si Si O Si O O O Si O O O Si Si O O Si Si Si O Si O Si Si O O Si O Si Si O Hf O O Hf Hf Hf O O Hf Hf O O O O Hf O O O O Hf Hf Hf Hf Hf O O O O Hf Hf O O O Hf O Hf O O O Hf Hf O O Hf O O Hf O Hf O O O Hf Hf O O O O O O Hf O O O O O O O O O O Ba Gd Gd O O O O Gd Ba O Gd O O O Gd O O Gd O", "tags": "0110111011010100010100100010011100100001110011011111110100010000010011112111221212211112112211111122211222221222112122222212122111112212221211111111111111111111111", "positions_angstrom": [[2.528, 2.356, 7.647], [5.126, 0.344, 18.174], [9.443, 0.625, 10.196], [9.384, 2.866, 5.374], [4.304, 7.908, 14.353], [0.762, 0.995, 12.231], [0.153, 0.329, 15.719], [5.701, 1.542, 8.032], [4.448, 2.059, 10.613], [3.316, 7.6, 9.461], [9.777, 0.232, 5.644], [2.611, 7.76, 10.849], [1.121, 2.605, 8.421], [8.53, 3.604, 16.223], [4.651, 5.591, 5.104], [5.046, 5.304, 8.258], [5.757, 1.38, 6.419], [9.02, 9.68, 9.645], [10.267, 6.33, 7.459], [6.58, 2.874, 12.757], [6.161, 8.542, 7.762], [0.676, 4.146, 8.264], [9.867, 8.612, 10.508], [8.3, 8.687, 6.092], [2.06, 7.514, 8.245], [2.782, 2.344, 6.028], [2.465, 5.409, 14.509], [6.246, 7.569, 5.319], [6.214, 5.723, 7.227], [7.378, 9.524, 9.871], [7.642, 0.687, 12.823], [9.729, 7.986, 12.04], [2.756, 3.814, 5.34], [6.211, 10.37, 5.945], [7.0, 2.046, 10.312], [10.495, 1.789, 7.579], [9.468, 9.701, 8.098], [2.093, 6.323, 5.935], [4.251, 1.66, 5.806], [4.646, 8.716, 9.688], [3.288, 5.102, 12.102], [6.9, 7.02, 9.683], [6.706, 8.83, 6.265], [8.045, 3.649, 5.96], [3.718, 9.437, 14.626], [2.738, 2.79, 13.472], [3.29, 5.213, 5.923], [9.362, 9.108, 13.148], [8.68, 2.468, 15.074], [4.346, 6.3, 9.328], [3.219, 4.356, 13.555], [5.485, 3.951, 9.147], [7.075, 4.994, 11.262], [1.015, 2.236, 10.001], [1.117, 7.121, 6.974], [7.598, 2.006, 11.851], [1.428, 1.684, 5.379], [7.371, 4.934, 5.132], [9.78, 4.975, 8.226], [10.387, 1.622, 11.02], [6.162, 5.963, 5.621], [6.855, 2.518, 5.984], [9.676, 9.382, 6.527], [8.59, 4.231, 7.4], [10.389, 1.69, 5.948], [6.238, 8.46, 9.334], [3.717, 4.89, 7.453], [0.492, 8.458, 6.282], [7.933, 6.112, 10.577], [9.136, 5.472, 9.649], [5.603, 2.284, 9.472], [7.33, 7.406, 16.98], [3.519, 9.048, 23.896], [3.423, 4.012, 18.532], [8.36, 7.087, 11.829], [3.434, 9.565, 16.216], [1.77, 2.647, 23.466], [1.771, 7.896, 23.463], [10.447, 6.332, 17.152], [7.022, 6.607, 23.832], [7.134, 2.791, 19.967], [3.519, 5.232, 22.365], [5.27, 7.895, 23.464], [1.574, 10.33, 18.243], [8.969, 0.336, 18.151], [3.491, 2.683, 20.147], [1.618, 5.642, 18.027], [0.024, 10.482, 22.365], [10.422, 7.719, 18.821], [2.084, 2.585, 18.1], [0.018, 3.798, 23.889], [5.269, 9.362, 22.076], [1.649, 1.512, 19.776], [5.259, 1.612, 19.819], [5.413, 6.998, 19.643], [10.421, 9.648, 17.216], [6.9, 4.156, 18.517], [3.515, 7.925, 19.193], [0.021, 6.608, 23.832], [3.522, 1.358, 23.838], [1.771, 4.111, 22.074], [7.055, 10.118, 17.867], [3.473, 9.706, 18.23], [8.772, 9.366, 22.072], [1.772, 1.385, 21.884], [8.774, 6.637, 21.878], [8.77, 2.645, 23.459], [0.021, 9.049, 23.89], [8.946, 1.642, 19.767], [7.017, 3.796, 23.885], [5.267, 1.383, 21.878], [7.021, 1.356, 23.829], [8.735, 6.927, 19.882], [1.725, 6.67, 19.768], [5.27, 6.634, 21.88], [5.249, 3.056, 18.351], [5.268, 2.646, 23.459], [8.77, 4.114, 22.071], [8.776, 1.386, 21.876], [0.02, 5.231, 22.364], [1.773, 6.633, 21.88], [7.02, 10.48, 22.363], [0.058, 2.723, 19.864], [3.52, 3.799, 23.891], [7.131, 8.044, 19.974], [7.019, 5.231, 22.363], [3.52, 10.481, 22.369], [10.489, 5.698, 20.287], [5.369, 5.668, 18.152], [6.869, 0.369, 16.061], [3.404, 5.507, 20.139], [3.505, 0.142, 20.156], [1.773, 9.36, 22.072], [8.772, 7.898, 23.46], [6.991, 0.292, 20.01], [3.52, 6.606, 23.835], [0.021, 1.357, 23.835], [5.268, 4.112, 22.069], [4.649, 0.21, 14.014], [7.021, 9.047, 23.889], [7.099, 5.502, 20.149], [3.628, 4.172, 16.576], [6.913, 4.009, 16.21], [10.492, 0.23, 20.334], [1.359, 2.98, 15.843], [3.062, 0.926, 12.41], [4.814, 5.683, 15.719], [0.445, 7.897, 16.218], [8.249, 6.278, 17.869], [4.825, 4.289, 13.983], [6.061, 8.172, 17.756], [5.241, 4.187, 11.608], [6.822, 8.728, 13.671], [9.711, 4.751, 16.067], [9.678, 0.621, 13.845], [8.38, 8.659, 16.933], [2.476, 9.552, 13.546], [8.599, 3.164, 17.823], [6.333, 2.046, 14.815], [9.208, 2.503, 11.782], [0.388, 7.047, 12.525], [2.413, 7.193, 12.898], [6.826, 6.834, 15.598]]}, "structure_after_r2SCAN": {"cell_angstrom": [10.5, 10.5, 29.0], "elements": "O O O O O O O O O Si O O Si Si O Si Si Si O O O O O O O Si O O O O O Si O O O O O O O O O O Si Si Si O Si O O O Si O O O Si Si O O Si Si Si O Si O Si Si O O Si O Si Si O Hf O O Hf Hf Hf O O Hf Hf O O O O Hf O O O O Hf Hf Hf Hf Hf O O O O Hf Hf O O O Hf O Hf O O O Hf Hf O O Hf O O Hf O Hf O O O Hf Hf O O O O O O Hf O O O O O O O O O O Ba Gd Gd O O O O Gd Ba O Gd O O O Gd O O Gd O", "tags": "0110111011010100010100100010011100100001110011011111110100010000010011112111221212211112112211111122211222221222112122222212122111112212221211111111111111111111111", "positions_angstrom": [[2.528, 2.356, 7.647], [5.142, 0.178, 17.986], [9.493, 0.568, 10.244], [9.384, 2.866, 5.374], [4.276, 8.036, 14.229], [0.744, 1.149, 12.265], [0.173, 0.28, 15.641], [5.701, 1.542, 8.032], [4.385, 2.09, 10.525], [3.306, 7.61, 9.451], [9.777, 0.232, 5.644], [2.557, 7.915, 10.792], [1.121, 2.605, 8.421], [8.585, 3.519, 16.074], [4.651, 5.591, 5.104], [5.046, 5.304, 8.258], [5.757, 1.38, 6.419], [9.032, 9.653, 9.648], [10.267, 6.33, 7.459], [6.441, 2.838, 12.727], [6.161, 8.542, 7.762], [0.676, 4.146, 8.264], [9.846, 8.529, 10.461], [8.3, 8.687, 6.092], [2.06, 7.514, 8.245], [2.782, 2.344, 6.028], [2.398, 5.554, 14.443], [6.246, 7.569, 5.319], [6.214, 5.723, 7.227], [7.393, 9.486, 9.871], [7.593, 0.679, 12.756], [9.665, 7.887, 11.978], [2.756, 3.814, 5.34], [6.211, 10.37, 5.945], [6.956, 2.014, 10.286], [10.495, 1.789, 7.579], [9.468, 9.701, 8.098], [2.093, 6.323, 5.935], [4.251, 1.66, 5.806], [4.666, 8.689, 9.676], [3.189, 5.282, 11.987], [6.875, 6.965, 9.643], [6.706, 8.83, 6.265], [8.045, 3.649, 5.96], [3.677, 9.558, 14.483], [2.858, 2.965, 13.316], [3.29, 5.213, 5.923], [9.338, 9.023, 13.075], [8.695, 2.366, 14.95], [4.314, 6.282, 9.339], [3.192, 4.564, 13.452], [5.499, 3.95, 9.097], [7.09, 4.874, 11.168], [1.002, 2.241, 9.997], [1.117, 7.121, 6.974], [7.521, 2.022, 11.833], [1.428, 1.684, 5.379], [7.371, 4.934, 5.132], [9.78, 4.975, 8.226], [10.344, 1.677, 11.023], [6.162, 5.963, 5.621], [6.855, 2.518, 5.984], [9.676, 9.382, 6.527], [8.59, 4.231, 7.4], [10.389, 1.69, 5.948], [6.253, 8.431, 9.331], [3.717, 4.89, 7.453], [0.492, 8.458, 6.282], [7.906, 6.046, 10.54], [9.149, 5.469, 9.638], [5.588, 2.301, 9.443], [7.353, 7.276, 16.694], [3.486, 8.996, 23.591], [3.434, 3.925, 18.229], [8.266, 7.045, 11.781], [3.363, 9.652, 16.059], [1.737, 2.595, 23.16], [1.738, 7.844, 23.158], [10.496, 6.283, 16.871], [6.989, 6.555, 23.527], [7.075, 2.723, 19.713], [3.486, 5.18, 22.06], [5.237, 7.843, 23.159], [1.549, 10.257, 18.072], [8.915, 0.222, 17.938], [3.501, 2.619, 19.843], [1.666, 5.616, 17.736], [-0.009, 10.43, 22.06], [10.421, 7.652, 18.538], [2.053, 2.538, 17.83], [-0.015, 3.746, 23.584], [5.236, 9.31, 21.771], [1.606, 1.471, 19.5], [5.246, 1.541, 19.536], [5.426, 6.918, 19.372], [10.409, 9.556, 17.078], [6.859, 4.063, 18.256], [3.514, 7.834, 18.928], [-0.012, 6.556, 23.527], [3.488, 1.306, 23.533], [1.738, 4.059, 21.769], [7.047, 9.93, 17.723], [3.434, 9.647, 18.055], [8.739, 9.314, 21.767], [1.739, 1.333, 21.579], [8.74, 6.585, 21.573], [8.737, 2.593, 23.153], [-0.012, 8.997, 23.585], [8.914, 1.601, 19.487], [6.984, 3.744, 23.58], [5.234, 1.331, 21.573], [6.988, 1.304, 23.524], [8.739, 6.84, 19.577], [1.743, 6.584, 19.49], [5.237, 6.582, 21.575], [5.246, 2.916, 18.016], [5.235, 2.594, 23.154], [8.736, 4.062, 21.766], [8.743, 1.334, 21.571], [-0.013, 5.179, 22.058], [1.74, 6.581, 21.575], [6.987, 10.428, 22.058], [0.034, 2.667, 19.622], [3.487, 3.747, 23.586], [7.154, 8.01, 19.594], [6.986, 5.179, 22.058], [3.487, 10.429, 22.064], [10.47, 5.646, 19.987], [5.282, 5.523, 17.959], [6.88, 0.2, 15.91], [3.354, 5.41, 19.871], [3.474, 0.088, 19.907], [1.74, 9.308, 21.767], [8.738, 7.846, 23.155], [6.977, 0.219, 19.787], [3.487, 6.554, 23.53], [-0.012, 1.305, 23.53], [5.235, 4.06, 21.764], [4.604, 0.336, 13.912], [6.988, 8.995, 23.584], [7.065, 5.468, 19.863], [3.638, 4.093, 16.281], [6.981, 3.937, 16.074], [10.453, 0.186, 20.043], [1.368, 2.858, 15.558], [3.061, 1.073, 12.252], [4.664, 5.906, 15.608], [0.471, 7.868, 15.972], [8.253, 6.155, 17.597], [4.81, 4.65, 13.814], [6.016, 7.964, 17.445], [5.16, 4.244, 11.554], [6.766, 8.735, 13.521], [9.777, 4.639, 15.885], [9.652, 0.547, 13.787], [8.387, 8.538, 16.726], [2.435, 9.679, 13.412], [8.624, 3.07, 17.674], [6.272, 1.969, 14.806], [9.12, 2.542, 11.709], [0.3, 6.894, 12.406], [2.298, 7.328, 12.84], [6.838, 6.735, 15.303]]}, "run_times": ["melt and quench of 2 cells with the learned potential PET-MAD, 64 runs (163 atoms): 2,073 to 5,103 s each on 4 vCPUs (AMD EPYC, Intel Xeon).", "r²SCAN relaxation in VASP, 128 runs (163 atoms): 1,079 to 4,768 s each on 16 vCPUs (AMD EPYC, Intel Xeon).", "HSE06 single point in VASP, 4 runs (163 atoms): 1,829 to 2,457 s each on 16 vCPUs (AMD EPYC, Intel Xeon)."]}